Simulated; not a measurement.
{"formula": "Mg2Ge", "space_group": "Fm-3m", "property": "point defect", "of": {"defect": "C on Ge's site"}, "method": {"name": "HSE06 supercell at one k-point, with the atoms held where r²SCAN left them after a search in PBEsol, and corrected for its size", "program": "VASP 6.6.1, with our DFT code for the band gap and the permittivities, and pydefect 0.10.1 for the correction", "known_error": "This sort of defect wasn't checked systematically, but donors' levels deeper than 0.1 eV were 0.3 eV from measured ones on average, and anion vacancies' 0.5 eV."}, "notes": ["Charges from +2 to −2 were calculated, in a supercell of 48 atoms whose images lie 11.0 Å apart. There, at one mean-value k-point, away from Γ, VASP relaxed twelve defect structures with PBEsol, and then, with r²SCAN, the best at each charge that the defect held. A relaxation stops, often at its first step in the second functional, once it is predicted to gain under 4 meV more in the first or 8 meV in the second, and that gain is counted. One that runs out of steps may have up to 50 meV left. The size correction (after Kumagai and Oba) uses a static permittivity of 19.6.", "VASP then ran HSE06 on one of the defect's structures and on the perfect cell, with the atoms held. Those are the states that were stable in r²SCAN or might become so, and the hybrid hasn't tested any other charge. The valence-band top is the perfect cell's highest level, moved by r²SCAN's step from its k-point to the true top, and the gap of 0.5 eV is HSE06's by our DFT code.", "An electron that might trap itself beside it wasn't sought. Only the nearest neighbours are listed, so longer bonds may be left out."], "caution": "The crystal's structure or ground state is in some doubt; see the notes after the results.", "values": {"host_band_gap_eV": 0.51, "stable_charges": [0], "transition_levels": []}, "structure": {"cell": {"a": 6.367}, "sites": [["Mg", "8c", 0.25, 0.25, 0.25], ["Ge", "4a", 0, 0, 0]], "relaxed_in": "r²SCAN", "starting_structure": "a measured one from the Crystallography Open Database"}, "ground_state": {"method": "r²SCAN", "program": "our DFT code", "energy_above_hull_meV_per_atom": 0, "magnetic_order": "none"}, "notes_on_the_results": {"notes": ["The defect is neutral at every Fermi level, with no level found in the gap. No positive state was found to be stable in the gap. No negative state was found to be stable in the gap.", "Counting from the valence-band top, the study from r²SCAN's energies, in the same gap, has no level in the gap.", "At a charge of 0, it has 8 Mg at 2.54 to 2.58 Å, where Ge had 8 Mg at 2.76 Å.", "The remaining notes are on the crystal's structure and ground state.", "In r²SCAN, a gap as narrow as this crystal's is often half the real one, or less."]}, "run_times": {"this_property": ["Our DFT code, r²SCAN single point (3 atoms, 5×5×5 k-mesh): 3 s on 4 vCPUs (Intel Xeon).", "Our DFT code, HSE06 single point with band energies (3 atoms, 6×6×6 k-mesh, bands at 1 k-point): 9 s on 16 vCPUs (Intel Xeon).", "Our DFT code, r²SCAN single point with band energies (3 atoms, 7×7×7 k-mesh, bands at 4 k-points): 4 s on 4 vCPUs (Intel Xeon).", "Our DFT code, r²SCAN DFPT Γ-point phonons, permittivity and Born charges with their ground state (3 atoms, 6×6×6 k-mesh, 9×9×9 k-mesh for the density and further k-points of its own for the field's response): 27 s on 4 vCPUs (Intel Xeon).", "pydefect, finite-size charge corrections, 11 runs: 2 s each on 4 vCPUs (AMD EPYC), summing to 22 s.", "Its runs, timed or not, include those on the perfect crystal, and the semilocal search for the defect's structures."]}}